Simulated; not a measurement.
{"formula": "Fe2RhGe", "space_group": "F-43m", "property": "magnetic ground state among collinear orders", "method": {"name": "r²SCAN", "program": "dft", "known_error": "On metals of V to Ni other than oxides and halides in our tests, it told rightly whether a magnet has a net moment or is an antiferromagnet in 82 of 96, made strong magnets' net moments 14% too large on average, and gave moments to 13 of 22 that have no magnetic order. Its competing phases and elements may have used any of our builds. Put on one zero, their energies agreed within 0.13 meV per atom in nine of ten, but about one magnetic run in fifty ended in another state."}, "notes": ["The moments are spins alone, and a site's is that within a sphere whose radius is about 0.4 of its atom's shortest bond.", "A label such as Fe1 counts that element's sites, in the structure's order.", "Moments that are too large can reverse the polarisation's sign, as they do in iron.", "r²SCAN puts the magnetic metals Cr, Fe and Co too low in energy beside many of their compounds, so one that has been made can seem unstable, most of all where that element is among its competing phases.", "In our tests r²SCAN made most magnetic metals' net moments too large, a few by over half. A weak moment can be several times too large, and even a large one may not be real."], "caution": "Some of these results are doubtful; see the notes after them.", "values": {"magnetic_order": "ferromagnetic", "kind_of_order_is_decided_in_this_method": true, "net_moment_μB_per_formula_unit": 5.43, "magnetisation_T": 1.25, "site_moments_μB": {"Fe1": 2.27, "Fe2": 3.02, "Rh": 0.39, "Ge": -0.05}, "spin_polarisation_at_fermi_level_percent": -22, "list_of_orders": [{"order": "parallel spins", "energy_meV_per_magnetic_atom": 0}, {"order": "spins opposed in 1/4 of the Fe1–Fe2 pairs at 2.55 Å, none of the Fe2–Fe2 pairs at 4.16 Å and 1/4 of the Fe1–Fe2 pairs at 4.88 Å", "energy_meV_per_magnetic_atom": 63}, {"order": "spins opposed in 1/4 of the Fe1–Fe2 pairs at 2.55 Å, half of the Fe2–Fe2 pairs at 4.16 Å and 7/12 of the Fe1–Fe2 pairs at 4.88 Å", "energy_meV_per_magnetic_atom": 125}, {"order": "spins opposed in all of the Fe1–Fe2 pairs at 2.55 Å, none of the Fe2–Fe2 pairs at 4.16 Å and all of the Fe1–Fe2 pairs at 4.88 Å", "energy_meV_per_magnetic_atom": 397}]}, "structure": {"cell": {"a": 5.879}, "sites": [["Fe", "4a", 0, 0, 0], ["Fe", "4c", 0.25, 0.25, 0.25], ["Rh", "4b", 0.5, 0.5, 0.5], ["Ge", "4d", 0.75, 0.75, 0.75]], "relaxed_in": "r²SCAN", "starting_structure": "a calculated one from the Open Quantum Materials Database"}, "ground_state": {"method": "r²SCAN", "program": "dft", "energy_above_hull_meV_per_atom": 62}, "notes_on_the_results": {"notes": ["By their coarse meshes of k-points, the list's energies can be several meV off.", "The polarisation is averaged over about 0.1 eV, and is negative since it favours the minority spin.", "This is the lowest state found from 16 collinear starts. The list's distances and energies, per Fe, are from rougher runs with fewer k-points, on the structure relaxed from parallel spins. With the two compared states relaxed and with the full k-points, the best other state of short period (spins opposed in 1/4 of the Fe1–Fe2 pairs at 2.55 Å, half of Fe2–Fe2 at 4.16 Å and 3/4 of Fe1–Fe2 at 4.88 Å) lies 137 meV per Fe higher. An order that turns over less often, as with two layers up and two down, or unevenly, as with one spin in four, lies closer to parallel spins, at +56 meV per Fe with the full k-points, but isn't counted as the best other state. At least one more order whose period is longer than the shortest in its direction lies closer too, and isn't counted either. The list leaves out further states, from +144 up."]}}